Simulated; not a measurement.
{"formula": "Ti3Fe2Ag", "space_group": "P4/mmm", "property": "optical response and colour of a metal", "method": {"name": "r²SCAN", "program": "dft", "known_error": "In our tests on 21 metals, its reflectance near 633 nm missed the measured one by 4 percentage points in the median, but by 19 to 28 in copper, TiN and AuAl₂, and in an earlier test by 38 in VN."}, "notes": ["The spectrum is that of independent particles, without local fields or spin–orbit coupling. The free electrons' damping isn't calculated, but taken as 0.1 eV. The transitions between bands are smeared by 0.1 eV, and their lifetimes, which would smooth peaks and dips, are left out.", "A reflectance is a flat surface's at normal incidence, and the colour is that of its mirror reflection in daylight. They and ε are means over polarisations. The film is free-standing and has that mean ε, and the sunlight is AM1.5G. The sphere is far smaller than the wavelength, and a value for a range is a mean over photon energy. The dip is the lowest clear local minimum from 390 to 750 nm, and its place is only rough.", "These are the figures of the magnetic order that is given, and can change much with that order. The plasma energy and colour can be far off if the moments are false.", "The lowest plasmon is taken as the first energy at which ε₁ rises through zero with an ε₂ under 2, or under 5 if that zero is sharp. The strongest peak of energy loss can lie far higher. Over 8 eV ε₁ often grazes zero, so the plasmon can be many eV wide, and another zero could have counted. Its energy hasn't been tested against measurement.", "The remaining notes are on the crystal's structure and ground state.", "r²SCAN puts the magnetic metals Cr, Fe and Co too low in energy beside many of their compounds, so one that has been made can seem unstable, most of all where that element is among its competing phases.", "r²SCAN can give a metal moments that are too large, or that the real one lacks, and can choose the wrong order."], "values": {"unscreened_plasma_energy_of_free_electrons_eV": 3.62, "least_unscreened_plasma_energy_over_polarisations_eV": 1.33, "polarisation_of_plasmon_and_onset": "across c", "lowest_plasmon_eV": 13.78, "interband_onset_eV": null, "reflectance_percent": {"450 nm": 50, "550 nm": 49, "633 nm": 56, "650 nm": 58}, "permittivity_at_633_nm": {"ε1": -2.3, "ε2": 21}, "dip_in_reflectance": {"wavelength_nm": 430, "reflectance_percent": 48}, "interband_ε2": {"0.5 eV": 79, "0.75 eV": 53, "1 eV": 33, "1.25 eV": 24, "1.5 eV": 23, "2 eV": 19, "3 eV": 18, "5 eV": 8.6}, "plasmonic_quality_−ε1/ε2_at_633_nm": 0.11, "colour_CIELAB": {"L*": 76, "a*": 3, "b*": 0, "C*": 3}, "sunlight_absorbed_by_an_opaque_piece_percent": 42, "daylight_through_a_10_nm_film_percent": 25, "width_of_hyperbolic_range_eV": 0.0, "absorption_of_a_small_sphere_in_water_um2_per_um3": {"400 to 700 nm": 13, "700 to 1350 nm": 5.3}, "mean_interband_ε2_from_800_to_2500_nm": 39}, "structure": {"cell": {"a": 2.998, "c": 9.814}, "sites": [["Ti", "1a", 0, 0, 0], ["Ti", "2g", 0, 0, 0.2981], ["Fe", "2h", 0.5, 0.5, 0.1562], ["Ag", "1d", 0.5, 0.5, 0.5]], "relaxed_in": "r²SCAN", "starting_structure": "a guess, made by putting other elements into a known structure and scaling its cell"}, "ground_state": {"method": "r²SCAN", "program": "dft", "energy_above_hull_meV_per_atom": 51, "magnetic_order": "antiferromagnetic"}, "notes_on_the_results": {"notes": ["The free electrons' plasma energy is 3.62 eV (4.3 across c and 1.3 along c). The plasmon is given for light polarised across c, where the crystal conducts best. That polarisation's ε₁ first rises through zero at 1.40 eV, but with an ε₂ of 22 that is too damped to count as a plasmon. The lowest zero that is sharp, or has little loss, is the plasmon at 13.78 eV.", "For light polarised across c, the ε₂ of the transitions between bands is already over 1 at 0.3 eV, the lowest energy that is looked at, so no onset is given. A clear window, in which it stays under 1 just above the plasmon, is looked for only where the plasmon lies under 5 eV.", "The absorption of a small sphere of it in water has no strong, clear peak between 0.5 and 5 eV, but rises to 62 μm² per μm³ by 5 eV. The sphere's plasmon needs ε₁ near −3.5 and a small ε₂.", "From 0.3 eV, the lowest energy that is looked at, to 0.64 eV, ε₁ is negative for one polarisation and positive for another, and that is the widest of several such stretches. But to count as hyperbolic it has to be larger in size than ε₂ in both, and no such range is 0.05 eV wide. Within that stretch it comes nearest at 0.30 eV, where ε is −155 + 167i across c and 74 + 129i along c."]}, "run_times": {"this_property": ["r²SCAN single point with independent-particle optics (12 atoms, 576 k-points, 288-point k-mesh for the optics, 195 bands, k·p interpolation between the k-points, spin-polarised): 2.1 min on 16 vCPUs (AMD EPYC)."]}}